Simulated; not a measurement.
{"material": "amorphous SiO₂/largely crystalline HfO₂ with an oxide layer of 75% Ca and 25% Na", "family": "dipole layers between amorphous silica and largely crystalline hafnia", "design": {"dopant": "Ca", "codopant": "Na", "share": 25}, "added_cations_1e14_per_cm2": {"Ca": 5.44, "Na": 1.81}, "method": "Learned potentials made this structure. NEP89 quenched the two films, and PET-MAD relaxed them, and then, with every mass set to 25 u, melted the middle of the stack at 5000 K, held it at 3200 K for 4.5 ps, cooled it to 1400 K in 9 ps and then to 100 K, and relaxed it. r²SCAN at 500 eV (PAW, Γ point, dipole correction) then relaxed it for up to 12 steps, towards 0.12 eV/Å. Atoms tagged 0 stayed where the potentials put them, and those tagged 2 moved as one body. The undoped stacks' and crystalline oxides' values were calculated beforehand in the DFT code, with the same PAW files. A threshold shift is the vacuum step of a blank, which is the same stack with a layer of HfO₂, less this stack's.", "check_against_measurements": "This method missed its check: for six elements, differences between mean shifts were 0.32 V off, where 0.25 was allowed and predicting no change gives 0.44. That supports a large change's direction, and not its size. The other quantities are unchecked. No measured shift was compared for Ca. No measured shift was compared for Na.", "limits": "There is no silicon channel, gate metal or fixed charge, and the layer was put at the interface by hand. The potentials have no explicit long-range electrostatics. PET-MAD's energies favour large dipoles more than r²SCAN's do, so it probably exaggerates differences between layers. The slab's free faces can set its gap. The melt's height is fixed by an assumed volume for each oxide, which the added thickness mostly repeats.", "note": "This is one small glass. Its step scatters from glass to glass by 0.6 to 1.2 V, depending on the layer, so only the mean of many is a prediction. A state's shares are as the DFT code divides it among the atoms, and another division would give other shares.", "zero_of_the_shifts": "The blank only adds HfO₂ to HfO₂, which should shift nothing, yet its vacuum step lies 0.26 ± 0.05 V from that of the stack with no layer, for an unknown cause. So the zero of these shifts is unsure by about that much, and those from the blank were mostly more negative than the measured ones.", "threshold_shift_of_all_cells_V": {"mean": -1.138, "standard_error": 0.086, "cells": 128, "mean_from_the_stack_with_no_layer": -0.874}, "r2SCAN": {"vacuum_step_hafnia_less_silica_eV": 1.302, "slab_gap_eV": 2.863, "highest_filled_state_shares": {"O": 0.94, "Si": 0.0, "Hf": 0.05, "Ca": 0.01, "Na": 0.0}, "lowest_empty_state_shares": {"O": 0.62, "Si": 0.27, "Hf": 0.0, "Ca": 0.01, "Na": 0.11}, "threshold_shift_V": -2.719, "largest_force_left_eV_per_angstrom": 0.106, "dopants": {"Ca": {"effective_coordination_number": 5.2, "oxygen_bond_angstrom": 2.349, "share_of_its_oxygens_on_Si": 0.61, "share_of_its_oxygens_on_Hf": 0.57}, "Na": {"effective_coordination_number": 2.46, "oxygen_bond_angstrom": 2.204, "share_of_its_oxygens_on_Si": 1.0, "share_of_its_oxygens_on_Hf": 0.0}}, "Si_O_Si_bridges": 39, "oxygens_on_one_Si": 18, "O_O_bonds": 0}, "structure_from_the_learned_potentials": {"cell_angstrom": [10.5, 10.5, 29.0], "elements": "O O O O O O Si O O O O O Si Si O O Si O O Si O O Si Si O O O Si O Si Si O O O O O Si O O O Si O O Si Si Si O Si Si Si Si Si O O Si Si O O O O O Si O O Si O O O O O O O Hf O Hf Hf O Hf Hf Hf O Hf O O O O O O O Hf Hf O Hf Hf O O O O Hf O O O Hf O O O O Hf O O O O O Hf O O O Hf Hf Hf O Hf O O O Hf Hf O O O O O O O O O O Hf Hf O O O Hf O Ca O O Ca O O Na Ca Ca O Na O O Ca Ca", "tags": "110111010000111101000011111101010110011010100010111110011111100110000001211121212222122121212111212211212112111221112111122221221122122221211122111111111111111", "positions_angstrom": [[7.828, 4.765, 14.641], [0.342, 8.648, 11.968], [5.738, 10.232, 6.542], [4.232, 5.686, 11.283], [3.172, 4.778, 18.26], [3.863, 0.698, 11.214], [6.43, 6.566, 7.77], [9.828, 6.231, 11.309], [1.25, 0.537, 7.655], [0.655, 1.933, 5.535], [3.642, 8.702, 6.98], [6.142, 5.999, 9.292], [3.391, 0.725, 12.799], [5.025, 6.718, 10.301], [10.065, 1.326, 9.339], [4.632, 10.397, 13.483], [0.728, 7.141, 8.171], [4.849, 2.565, 9.704], [9.621, 7.134, 5.624], [8.644, 1.46, 8.509], [10.139, 5.967, 7.929], [3.02, 0.403, 5.862], [3.274, 6.126, 12.563], [8.757, 0.327, 14.881], [0.678, 8.212, 16.944], [7.753, 4.194, 12.042], [6.352, 6.15, 13.168], [1.81, 5.35, 18.906], [0.461, 9.756, 5.429], [5.642, 7.536, 12.884], [0.999, 1.764, 8.692], [3.132, 4.987, 13.699], [2.16, 6.698, 7.519], [1.026, 7.447, 9.706], [3.266, 2.103, 13.581], [4.944, 6.432, 7.056], [1.363, 0.512, 6.039], [7.77, 2.51, 9.363], [7.252, 0.436, 14.136], [7.773, 0.113, 8.283], [3.783, 1.4, 9.724], [8.379, 9.39, 6.113], [0.627, 4.057, 14.105], [7.14, 9.61, 7.17], [4.124, 10.233, 6.92], [3.674, 7.267, 7.691], [1.926, 0.014, 12.965], [10.28, 2.947, 6.52], [0.558, 7.205, 11.243], [0.556, 7.465, 15.521], [0.738, 9.453, 13.307], [6.895, 4.619, 13.345], [5.082, 4.829, 16.04], [0.056, 8.493, 7.576], [9.87, 8.713, 6.123], [5.891, 10.085, 14.452], [9.923, 10.23, 13.869], [1.361, 8.493, 14.463], [4.048, 7.413, 13.247], [8.79, 7.198, 17.683], [9.234, 1.782, 15.288], [9.252, 5.818, 6.572], [8.962, 2.128, 7.058], [5.734, 7.82, 11.267], [1.864, 4.75, 14.806], [9.746, 4.379, 5.928], [3.961, 7.389, 9.286], [6.796, 8.162, 7.833], [7.65, 5.815, 6.978], [4.055, 0.388, 8.413], [0.745, 3.134, 7.835], [2.226, 1.931, 9.68], [5.293, 6.582, 22.04], [8.708, 1.469, 19.892], [5.323, 0.718, 17.668], [9.002, 5.22, 18.363], [5.292, 2.698, 23.514], [7.248, 7.929, 19.145], [3.542, 3.994, 23.144], [2.022, 0.35, 18.161], [1.793, 2.699, 23.516], [7.044, 9.245, 23.141], [0.043, 0.216, 21.755], [7.043, 2.745, 21.559], [5.303, 1.651, 19.812], [5.295, 7.95, 23.512], [5.292, 10.391, 23.566], [3.927, 9.83, 18.353], [3.541, 2.744, 21.559], [4.384, 3.271, 14.99], [3.543, 9.245, 23.141], [1.638, 9.133, 19.232], [7.04, 3.994, 23.144], [10.401, 2.619, 19.402], [7.157, 1.763, 17.877], [5.324, 7.084, 19.853], [3.543, 0.217, 21.752], [9.082, 9.194, 19.279], [8.791, 6.581, 22.042], [0.046, 7.995, 21.555], [1.979, 6.678, 19.876], [6.313, 7.205, 17.504], [0.043, 9.242, 23.143], [0.034, 0.958, 18.07], [3.544, 5.467, 21.754], [2.131, 0.206, 16.224], [6.722, 9.803, 18.538], [1.792, 6.581, 22.039], [8.79, 3.997, 19.941], [3.54, 1.842, 17.916], [2.514, 3.629, 15.767], [8.793, 7.95, 23.512], [8.792, 10.391, 23.571], [6.976, 3.062, 19.498], [5.398, 9.841, 15.961], [1.831, 1.581, 19.888], [0.044, 2.742, 21.562], [8.589, 0.241, 18.154], [0.04, 7.867, 18.914], [3.531, 3.037, 19.491], [0.498, 5.882, 18.144], [5.294, 1.331, 22.041], [3.544, 7.994, 21.557], [1.792, 5.14, 23.567], [5.292, 5.141, 23.568], [5.117, 5.635, 17.831], [1.793, 1.331, 22.043], [8.794, 2.7, 23.516], [9.678, 7.072, 14.839], [3.627, 7.181, 17.685], [8.789, 5.14, 23.57], [7.041, 5.467, 21.754], [1.493, 4.016, 19.755], [7.046, 7.995, 21.556], [1.792, 7.949, 23.51], [7.045, 0.219, 21.753], [1.794, 10.39, 23.569], [3.54, 8.146, 19.378], [0.042, 3.995, 23.145], [7.163, 4.563, 17.909], [5.251, 4.188, 19.447], [8.847, 6.665, 19.956], [8.795, 1.332, 22.044], [0.04, 5.467, 21.756], [7.697, 7.534, 15.757], [6.357, 8.571, 13.894], [5.417, 1.953, 15.967], [7.602, 3.122, 16.093], [1.83, 6.534, 12.04], [8.508, 9.898, 16.195], [6.092, 3.328, 8.12], [6.435, 2.505, 11.298], [9.584, 5.339, 13.34], [9.873, 3.537, 17.677], [8.911, 4.573, 10.154], [5.712, 3.511, 13.419], [1.617, 6.2, 15.484], [3.27, 8.732, 16.005], [1.045, 1.909, 15.107]]}, "structure_after_r2SCAN": {"cell_angstrom": [10.5, 10.5, 29.0], "elements": "O O O O O O Si O O O O O Si Si O O Si O O Si O O Si Si O O O Si O Si Si O O O O O Si O O O Si O O Si Si Si O Si Si Si Si Si O O Si Si O O O O O Si O O Si O O O O O O O Hf O Hf Hf O Hf Hf Hf O Hf O O O O O O O Hf Hf O Hf Hf O O O O Hf O O O Hf O O O O Hf O O O O O Hf O O O Hf Hf Hf O Hf O O O Hf Hf O O O O O O O O O O Hf Hf O O O Hf O Ca O O Ca O O Na Ca Ca O Na O O Ca Ca", "tags": "110111010000111101000011111101010110011010100010111110011111100110000001211121212222122121212111212211212112111221112111122221221122122221211122111111111111111", "positions_angstrom": [[7.904, 4.656, 14.56], [0.318, 8.389, 11.984], [5.738, 10.232, 6.542], [4.148, 5.521, 11.123], [3.54, 4.241, 18.135], [4.016, 0.43, 11.098], [6.43, 6.566, 7.77], [9.852, 5.974, 11.233], [1.25, 0.537, 7.655], [0.655, 1.933, 5.535], [3.642, 8.702, 6.98], [6.142, 5.999, 9.292], [3.604, 0.303, 12.694], [4.97, 6.631, 10.282], [10.062, 1.326, 9.329], [4.861, 9.941, 13.326], [0.728, 7.141, 8.171], [4.847, 2.511, 9.809], [9.621, 7.134, 5.624], [8.644, 1.46, 8.509], [10.139, 5.967, 7.929], [3.02, 0.403, 5.862], [3.265, 5.803, 12.495], [8.914, -0.042, 14.752], [0.942, 7.764, 16.822], [7.92, 3.782, 12.047], [6.306, 5.69, 12.81], [2.157, 4.8, 18.733], [0.461, 9.756, 5.429], [5.674, 7.142, 12.846], [0.999, 1.764, 8.692], [3.168, 4.528, 13.472], [2.16, 6.698, 7.519], [1.024, 7.36, 9.715], [3.532, 1.691, 13.438], [4.944, 6.432, 7.056], [1.363, 0.512, 6.039], [7.738, 2.486, 9.335], [7.46, -0.084, 13.928], [7.773, 0.113, 8.283], [3.799, 1.331, 9.756], [8.379, 9.39, 6.113], [0.696, 3.646, 14.204], [7.14, 9.61, 7.17], [4.124, 10.233, 6.92], [3.674, 7.267, 7.691], [2.189, -0.463, 12.734], [10.28, 2.947, 6.52], [0.557, 6.98, 11.232], [0.799, 7.074, 15.373], [0.933, 9.17, 13.255], [7.007, 4.299, 13.277], [5.404, 4.181, 15.983], [0.056, 8.493, 7.576], [9.87, 8.713, 6.123], [6.094, 9.619, 14.339], [10.212, 10.057, 13.832], [1.557, 8.161, 14.358], [4.1, 6.992, 13.295], [9.111, 6.622, 17.502], [9.183, 1.448, 15.214], [9.252, 5.818, 6.572], [8.962, 2.128, 7.058], [5.667, 7.673, 11.296], [2.03, 4.331, 14.704], [9.746, 4.379, 5.928], [3.961, 7.389, 9.286], [6.796, 8.162, 7.833], [7.65, 5.815, 6.978], [4.055, 0.388, 8.413], [0.745, 3.134, 7.835], [2.235, 1.863, 9.69], [5.648, 5.971, 21.859], [9.049, 0.902, 19.702], [5.631, 0.17, 17.543], [9.383, 4.666, 18.157], [5.648, 2.087, 23.332], [7.594, 7.369, 18.961], [3.898, 3.383, 22.962], [2.357, -0.219, 18.017], [2.148, 2.087, 23.335], [7.399, 8.634, 22.96], [0.398, -0.396, 21.574], [7.398, 2.133, 21.378], [5.644, 1.076, 19.628], [5.651, 7.339, 23.33], [5.648, 9.779, 23.384], [4.244, 9.286, 18.22], [3.896, 2.132, 21.377], [4.522, 2.693, 14.946], [3.898, 8.633, 22.96], [1.979, 8.563, 19.092], [7.396, 3.383, 22.962], [10.765, 2.058, 19.246], [7.46, 1.258, 17.683], [5.666, 6.481, 19.663], [3.898, -0.395, 21.57], [9.409, 8.643, 19.074], [9.146, 5.969, 21.86], [0.402, 7.383, 21.374], [2.335, 6.107, 19.716], [6.634, 6.669, 17.334], [0.398, 8.631, 22.961], [0.356, 0.452, 17.836], [3.899, 4.856, 21.573], [2.428, -0.244, 16.092], [7.051, 9.252, 18.371], [2.148, 5.969, 21.858], [9.18, 3.418, 19.717], [3.858, 1.323, 17.751], [2.715, 3.254, 15.69], [9.149, 7.338, 23.331], [9.148, 9.78, 23.389], [7.331, 2.504, 19.335], [5.627, 9.323, 15.842], [2.16, 1.012, 19.711], [0.399, 2.131, 21.38], [8.887, -0.288, 17.987], [0.374, 7.316, 18.796], [3.876, 2.49, 19.341], [0.87, 5.368, 17.955], [5.649, 0.72, 21.859], [3.899, 7.382, 21.375], [2.148, 4.529, 23.385], [5.648, 4.529, 23.387], [5.461, 5.104, 17.738], [2.148, 0.719, 21.862], [9.15, 2.088, 23.335], [9.949, 6.661, 14.657], [3.963, 6.646, 17.518], [9.144, 4.529, 23.388], [7.397, 4.855, 21.572], [1.836, 3.465, 19.583], [7.402, 7.384, 21.374], [2.148, 7.337, 23.329], [7.401, -0.393, 21.572], [2.149, 9.778, 23.387], [3.875, 7.582, 19.218], [0.397, 3.383, 22.964], [7.514, 4.05, 17.78], [5.608, 3.616, 19.31], [9.21, 6.088, 19.764], [9.15, 0.72, 21.863], [0.396, 4.855, 21.574], [7.972, 7.013, 15.595], [6.511, 8.056, 13.854], [5.647, 1.354, 15.775], [7.53, 2.778, 15.886], [1.812, 6.266, 12.03], [8.758, 9.449, 16.014], [6.008, 3.364, 8.244], [6.503, 2.154, 11.32], [9.75, 4.902, 13.221], [10.384, 3.01, 17.478], [8.739, 4.485, 10.116], [5.93, 3.099, 13.461], [1.899, 5.84, 15.302], [3.51, 8.213, 15.844], [0.878, 1.725, 15.71]]}, "run_times": ["melt and quench of 2 cells with the learned potential PET-MAD, 64 runs (159 atoms): 2,047 to 5,089 s each on 4 vCPUs (AMD EPYC, Intel Xeon).", "r²SCAN relaxation, 128 runs (159 atoms): 94 to 1,174 s each on 16 vCPUs (AMD EPYC, Intel Xeon).", "HSE06 single point, 4 runs (159 atoms): 416 to 817 s each on 16 vCPUs (AMD EPYC, Intel Xeon)."]}